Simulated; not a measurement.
{"formula": "CeW2Si2C", "space_group": "P4/mmm", "property": "electric field gradients and quadrupole couplings", "method": {"name": "r²SCAN", "program": "dft", "known_error": "In our tests on 74 crystals, none a known magnet or with a U, 83 quadrupole couplings lay typically 10% from the measured ones, but small ones can be far off, and in four salts with nearly degenerate d orbitals Fe's Mössbauer splittings were mostly 1.6 to 3 times too large."}, "notes": ["The gradients are for atoms at rest. Vzz is the tensor's principal value of largest size.", "Spin–orbit coupling is left out, which can move the gradients at and beside Ce and W. In our tests it moved some heavy elements' by next to nothing, and Bi's in Bi₂Se₃ by over half.", "We haven't compared a gradient at W with measurement, so the known error doesn't cover it.", "The gradients are those of the magnetic state, whose order, uneven filling of the orbitals or slight distortion can give a site a gradient or an asymmetry that the structure's symmetry forbids. Where it makes a site's atoms differ, the largest is given.", "The remaining notes are on the crystal's structure and ground state.", "r²SCAN leaves the 4f electron of trivalent Ce at the Fermi level, which can make an insulator a metal. A partly filled 4f shell has several states in r²SCAN, and a calculation can end in one that is up to 0.1 eV per atom above the lowest.", "r²SCAN can give a metal moments that are too large, or that the real one lacks, and can choose the wrong order."], "caution": "Some of these results are doubtful; see the notes after them.", "structure": {"cell": {"a": 4.211, "c": 5.383}, "sites": [["Ce", "1a", 0, 0, 0], ["W", "2e", 0, 0.5, 0.5], ["Si", "2h", 0.5, 0.5, 0.22], ["C", "1b", 0, 0, 0.5]], "relaxed_in": "r²SCAN", "starting_structure": "a calculated one, made by putting other elements into a structure from the Materials Project or the Crystallography Open Database and relaxing it with the learned potential PET-OMat"}, "values": {"sites": {"Ce": {"Vzz_1e21_V_per_m2": null}, "W": {"Vzz_1e21_V_per_m2": 39.3, "asymmetry": 0.78}, "Si": {"Vzz_1e21_V_per_m2": 1.31, "asymmetry": 0.0}, "C": {"Vzz_1e21_V_per_m2": 2.51, "asymmetry": 0.0, "Vzz_axis": "along c"}}}, "ground_state": {"method": "r²SCAN", "program": "dft", "energy_above_hull_meV_per_atom": 0, "magnetic_order": "antiferromagnetic"}, "notes_on_the_results": {"notes": ["In 10²¹ V/m², Vzz comes out as −15.7 (asymmetry 0.00) at Ce. That isn't given as a value, since the f shell may be partly filled, and this calculation can't be relied on for which of its orbitals are filled.", "By Löwdin's projections, C's p orbital along the axis of Vzz holds 0.99 electrons, and the two across it 1.18 each on average. These counts move charge from anions to cations, so they compare only between sites with like neighbours, and to about 0.03 electron. In our tests an imbalance of under 0.2 electron followed the gradient poorly.", "At W and Si, a coarser mesh of k-points may change the gradient by up to a quarter, or by 0.04 × 10²¹ V/m² where it is small."]}, "run_times": {"this_property": ["r²SCAN single point with electric field gradients, 2 runs (12 atoms, spin-polarised): 44 s (432 k-points) and 1.7 min (972 k-points) on 16 vCPUs (Intel Xeon).", "r²SCAN single point (12 atoms, 432 k-points, spin-polarised): 30 s on 16 vCPUs (Intel Xeon).", "Together these used 47 vCPU-minutes."]}}